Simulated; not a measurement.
{"material": "amorphous Si₆₇La₂₀Al₁₃ oxide", "nominal_atomic_percent": {"Al": 4.59, "La": 7.05, "O": 64.73, "Si": 23.63}, "how_its_cells_were_made": "The learned potential PET-MAD-S 1.6 cooled 6 melts of about 102 atoms (starting temperature 3900 to 4100 K) at 86 to 91 K/ps, with its pressure corrected to DFT's, to 45% of their starting temperature, and then to 300 K in a few ps. VASP, in r²SCAN+rVV10 without spin, then relaxed each glass's atoms and volume at 0 K. Springs kept the hot anions from pairing. So fast a quench leaves more disorder than a real glass has, and the composition may really crystallise or unmix.", "cell": "Number 4 of 6. One cell's values scatter about the glass's.", "atoms_in_the_cell": {"Al": 5, "La": 7, "O": 66, "Si": 24}, "structure": {"method": "A learned potential's quench, last relaxed in r²SCAN+rVV10 by our DFT code.", "cubic_cell_side_angstrom": 11.314, "positions_angstrom": {"Al": [[7.35, 0.98, 0.39], [9.32, 7.1, 10.87], [8.38, 1.46, 8.86], [5.37, 2.4, 2.38], [2.1, 4.53, 5.39]], "La": [[2.47, 2.45, 11.02], [3.99, 10.46, 1.8], [5.08, 11.01, 9.5], [1.14, 5.48, 9.25], [5.1, 9.75, 5.75], [10.16, 2.97, 0.13], [1.02, 8.19, 1.35]], "O": [[7.59, 5.37, 7.96], [6.1, 2.8, 6.21], [4.57, 6.5, 0.35], [6.52, 4.42, 10.08], [5.08, 6.43, 2.96], [10.85, 7.34, 5.85], [6.74, 5.3, 1.21], [5.7, 10.14, 3.46], [1.24, 8.27, 8.24], [9.64, 4.46, 1.73], [3.26, 4.2, 9.46], [2.18, 4.35, 7.13], [3.43, 5.78, 4.89], [4.04, 2.45, 7.7], [3.21, 9.84, 4.63], [1.77, 10.13, 2.5], [9.01, 5.5, 10.22], [0.54, 3.6, 9.96], [0.45, 5.94, 2.39], [6.44, 0.93, 2.11], [10.81, 7.62, 10.01], [10.47, 10.69, 3.04], [8.33, 2.73, 5.0], [1.15, 3.52, 1.29], [3.73, 9.52, 7.96], [8.26, 7.38, 6.4], [6.43, 8.0, 1.36], [0.23, 10.16, 9.6], [9.0, 0.87, 1.15], [1.85, 0.75, 4.24], [3.3, 7.29, 9.42], [2.96, 7.14, 6.91], [9.84, 7.1, 1.25], [4.23, 1.12, 5.31], [6.06, 3.34, 3.64], [4.62, 5.09, 7.18], [8.7, 3.18, 9.14], [10.3, 10.13, 0.51], [2.66, 7.59, 2.9], [10.01, 0.7, 5.23], [3.86, 1.57, 2.77], [7.55, 2.8, 0.55], [9.58, 5.14, 6.26], [3.85, 0.5, 11.18], [2.9, 5.01, 2.47], [5.44, 8.57, 10.33], [9.68, 6.17, 3.82], [9.66, 0.68, 9.79], [8.29, 1.07, 7.16], [8.11, 10.18, 2.43], [7.01, 1.04, 9.91], [5.37, 7.45, 5.94], [0.56, 10.0, 5.01], [8.09, 8.3, 10.62], [0.51, 0.98, 11.24], [7.11, 5.08, 5.37], [1.67, 5.98, 0.22], [10.01, 8.89, 7.79], [9.36, 9.47, 5.27], [7.45, 0.32, 4.64], [6.62, 10.45, 0.22], [5.07, 3.25, 0.85], [2.77, 3.17, 4.65], [5.55, 0.34, 7.3], [3.13, 8.78, 0.26], [0.56, 5.06, 4.95]], "Si": [[1.84, 10.44, 4.1], [4.26, 6.39, 6.26], [10.55, 5.87, 5.17], [1.55, 5.04, 1.56], [6.45, 3.94, 0.32], [3.49, 6.3, 3.26], [10.41, 10.56, 4.66], [8.52, 1.23, 5.59], [7.97, 4.61, 9.33], [9.62, 8.27, 6.33], [2.85, 8.2, 8.11], [8.08, 5.75, 6.48], [3.6, 4.02, 7.91], [6.97, 11.06, 3.19], [9.48, 10.79, 1.77], [3.13, 1.71, 4.24], [5.02, 1.69, 6.63], [6.89, 3.52, 4.98], [6.78, 8.85, 0.01], [10.1, 5.84, 2.28], [10.82, 11.22, 10.6], [11.17, 8.77, 8.91], [4.06, 7.74, 10.77], [5.74, 6.53, 1.5]]}}, "density": {"method": "The volume that VASP's r²SCAN+rVV10 gave after the learned potential's quench.", "known_error": "It was 4% from the measured density (root mean square) in 45 oxide glasses and dense films.", "g_per_cm3": 3.25}, "thermal_conductivity": {"method": "Calculated by the harmonic theory of Allen and Feldman, in r²SCAN+rVV10 without spin, by our plane-wave PAW DFT code. That relaxed the cell's atoms again at its volume, to 0.003 eV/Å, and found its force constants by perturbation theory, at 500 eV and Γ. They were interpolated to 4×4×4 wavevectors, with the long-ranged forces of the Born charges. A mode's diffusivity sums its couplings to the others by the heat flux, and we gave that sum's delta function a Gaussian's standard deviation of 1.4 meV, which is four spacings of the lower half of the modes. The modes have Bose–Einstein statistics, and the structure is frozen at every temperature. Anharmonicity, the long free paths of sound waves, any electrons' heat and a film's interfaces are left out.", "known_error": "It usually reads low, and it failed its check on films. For about 55 bulk oxide glasses at room temperature, it gave a median 0.8 of the measured value, and 0.65 to 1.1 for eight in ten. About a quarter of those were measured as diffusivities, which we multiplied by our own heat capacities. For 19 oxide and nitride films the median was 0.8 too, but that range was 0.5 to 1.6, and it predicted the changes between one laboratory's films no better than assuming none. In–Zn and In–Ga–Zn oxides read 0.45 to 0.75, and no oxide of Hf or Zr could be checked. Other temperatures are nearly unchecked, and the cold values can be much lower still, as Si₃N₄'s was at 100 K.", "at_300_k_w_per_m_k": 0.732, "along_x_y_and_z_at_300_k_w_per_m_k": [0.63, 0.736, 0.831], "by_temperature_w_per_m_k": {"100 K": 0.358, "150 K": 0.501, "200 K": 0.604, "250 K": 0.678, "300 K": 0.732, "400 K": 0.806, "500 K": 0.852, "600 K": 0.881}}, "dielectric_response": {"method": "Perturbation theory in r²SCAN+rVV10 by our DFT code, on a shifted 2×2×2 mesh, with the ions' part from the harmonic modes at Γ. One soft mode can dominate that part in a cell.", "known_error": "These weren't themselves checked against measurements. In 356 oxide cells both constants were a median 2% above those of a method in VASP, whose static constant erred by about 25% against measured oxides. That one was 1.6 to 1.8 times too high for five of nine films with much La or Zr, and only 0.4 to 0.6 of the four highest measured constants, those of Nb₂O₅, SrTa₂O₆, LaLuO₃ and a bismuth borate.", "electronic_dielectric_constant": 2.61, "static_dielectric_constant": 7.41, "mean_born_charges_e": {"Al": 2.8, "La": 3.8, "O": -1.77, "Si": 3.18}}, "run_times": ["r²SCAN+rVV10 relaxation, perturbation theory with a field and Allen–Feldman sums in our DFT code (102 atoms): 533 s on 16 vCPUs (AMD EPYC)."]}